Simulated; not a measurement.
{"formula": "Ti3ZnCN", "space_group": "P-3m1", "property": "optical response and colour of a metal", "method": {"name": "r²SCAN", "program": "dft", "known_error": "In our tests on 21 metals, its reflectance near 633 nm missed the measured one by 4 percentage points in the median, but by 19 to 28 in copper, TiN and AuAl₂, and in an earlier test by 38 in VN."}, "notes": ["The spectrum is that of independent particles, without local fields or spin–orbit coupling. The free electrons' damping isn't calculated, but taken as 0.1 eV. The transitions between bands are smeared by 0.1 eV, and their lifetimes, which would smooth peaks and dips, are left out.", "A reflectance is a flat surface's at normal incidence, and the colour is that of its mirror reflection in daylight. They and ε are means over polarisations. The film is free-standing and has that mean ε, and the sunlight is AM1.5G. The sphere is far smaller than the wavelength, and a value for a range is a mean over photon energy. The dip is the lowest clear local minimum from 390 to 750 nm, and its place is only rough.", "The lowest plasmon is taken as the first energy at which ε₁ rises through zero with an ε₂ under 2, or under 5 if that zero is sharp. The strongest peak of energy loss can lie far higher. Over 8 eV ε₁ often grazes zero, so the plasmon can be many eV wide, and another zero could have counted. Its energy hasn't been tested against measurement."], "values": {"unscreened_plasma_energy_of_free_electrons_eV": 2.91, "least_unscreened_plasma_energy_over_polarisations_eV": 1.38, "polarisation_of_plasmon_and_onset": "across c", "lowest_plasmon_eV": 12.94, "interband_onset_eV": null, "reflectance_percent": {"450 nm": 52, "550 nm": 49, "633 nm": 50, "650 nm": 50}, "permittivity_at_633_nm": {"ε1": 2.3, "ε2": 19}, "dip_in_reflectance": {"wavelength_nm": 520, "reflectance_percent": 48}, "interband_ε2": {"0.5 eV": 65, "0.75 eV": 46, "1 eV": 37, "1.25 eV": 31, "1.5 eV": 23, "2 eV": 18, "3 eV": 12, "5 eV": 11}, "colour_CIELAB": {"L*": 76, "a*": 2, "b*": -2, "C*": 3}, "sunlight_absorbed_by_an_opaque_piece_percent": 44, "daylight_through_a_10_nm_film_percent": 26, "width_of_hyperbolic_range_eV": 0.0, "absorption_of_a_small_sphere_in_water_um2_per_um3": {"400 to 700 nm": 16, "700 to 1350 nm": 5.7}, "mean_interband_ε2_from_800_to_2500_nm": 38}, "structure": {"cell": {"a": 3.049, "c": 18.198}, "sites": [["Ti", "1a", 0, 0, 0], ["Ti", "1b", 0, 0, 0.5], ["Ti", "2d", "1/3", "2/3", 0.1253], ["Ti", "2d", "1/3", "2/3", 0.3693], ["Zn", "2c", 0, 0, 0.2462], ["C", "2d", "1/3", "2/3", 0.5716], ["N", "2d", "1/3", "2/3", 0.9315]], "relaxed_in": "r²SCAN", "starting_structure": "a calculated one from the Open Quantum Materials Database"}, "ground_state": {"method": "r²SCAN", "program": "dft", "energy_above_hull_meV_per_atom": 68, "magnetic_order": "none"}, "notes_on_the_results": {"notes": ["The free electrons' plasma energy is 2.91 eV (3.4 across c and 1.4 along c). The plasmon is given for light polarised across c, where the crystal conducts best. That polarisation's ε₁ first rises through zero at 1.66 eV, but with an ε₂ of 17 that is too damped to count as a plasmon. The lowest zero that is sharp, or has little loss, is the plasmon at 12.94 eV.", "Up to 8 eV, the mean ε₂ of the transitions between bands has a local peak of 11 at 5.0 eV. For light polarised across c, the ε₂ of the transitions between bands is already over 1 at 0.3 eV, the lowest energy that is looked at, so no onset is given. A clear window, in which it stays under 1 just above the plasmon, is looked for only where the plasmon lies under 5 eV.", "At 633 nm, depending on the polarisation, it reflects 51% across c and 49% along c, a contrast of 3 points by the unrounded values.", "Between 0.5 and 5 eV, a small sphere of it in water absorbs with its most prominent peak at 3.96 eV, where its cross-section for each volume is 45 μm² per μm³ and ε is 0.07 + 6.9i. The sphere's plasmon needs ε₁ near −3.5 and a small ε₂.", "From 0.3 eV, the lowest energy that is looked at, to 1.39 eV, ε₁ is negative for one polarisation and positive for another, and that is the widest of several such stretches. But to count as hyperbolic it has to be larger in size than ε₂ in both, and no such range is 0.05 eV wide. Within that stretch it comes nearest at 0.30 eV, where ε is −73 + 117i across c and 49 + 90i along c."]}, "run_times": {"this_property": ["r²SCAN single point with independent-particle optics (12 atoms, 450 k-points, 136 bands, k·p interpolation between the k-points): 1.7 min on 4 vCPUs (AMD EPYC)."]}}